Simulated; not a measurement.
{"formula": "CuAuSi2", "space_group": "P2/m", "property": "relaxed structure and formation energy", "method": {"name": "r²SCAN", "program": "our DFT code", "known_error": "On alloys and other crystals with few anions or none in our tests, it missed measured formation enthalpies by 0.05 eV per atom and volumes by 1.5% on average. Its competing phases and elements may have used any of our builds. Put on one zero, their energies agreed within 0.13 meV per atom in nine of ten, but about one magnetic run in fifty ended in another state."}, "notes": ["A learned potential took the relaxation's first steps, and DFT finished it. No distortion of lower symmetry was looked for, except any that an order of spins or orbitals brings, so the crystal may be unstable against one.", "The values with spin–orbit coupling rest on a further run, with no atom moved. All the others leave it out. In our tests on six compounds, our DFT code and VASP differed by 0.01 eV per atom on average in the coupling's effect on the formation energy.", "The hull is built from a list of measured and predicted phases of these elements, in the same method. Most of those were relaxed by a learned potential and then loosely by DFT, which in a few left the potential's cell as it was.", "In our tests the cohesive energies of 22 transition metals missed by 0.4 eV per atom on average, and a compound carries its elements' errors in proportion.", "The states at the Fermi level are averaged over about 0.1 eV.", "The formation energy is relative to fcc Cu, fcc Au and diamond Si.", "Our list of phases has no other structure of this formula, so none was compared."], "structure": {"cell": {"a": 3.913, "b": 4.099, "c": 4.448, "beta": 105.36}, "sites": [["Cu", "1a", 0, 0, 0], ["Au", "1g", 0.5, 0, 0.5], ["Si", "2n", 0.313, 0.5, 0.1676]], "relaxed_in": "r²SCAN", "before_relaxation": {"source": "a calculated one from the Alexandria database", "space_group": "P2/m", "cell": {"a": 3.937, "b": 4.142, "c": 4.471, "beta": 104.83}, "sites": [["Cu", "1a", 0, 0, 0], ["Au", "1g", 0.5, 0, 0.5], ["Si", "2n", 0.3123, 0.5, 0.1681]]}}, "values": {"formation_energy_eV_per_atom": 0.016, "energy_above_hull_meV_per_atom": 48, "cohesive_energy_eV_per_atom": 4.15, "band_gap_eV": 0.0, "states_at_fermi_level_per_eV_per_atom": 0.13, "unenhanced_sommerfeld_coefficient_mJ_per_K2_per_mol_of_atoms": 0.31, "density_g_per_cm3": 7.64, "volume_Å3_per_atom": 17.2, "magnetic_order": "none", "formation_energy_with_spin_orbit_eV_per_atom": 0.003, "band_gap_with_spin_orbit_eV": 0.0, "states_at_fermi_level_with_spin_orbit_per_eV_per_atom": 0.13, "dimensions_of_bonding": 3, "is_polar": false, "nearest_neighbours_Å": {"Si–Si": 2.35, "Cu–Si": 2.4, "Au–Si": 2.52}, "neighbours": {"Cu": "4 Si at 2.40 Å and 2 Au at 2.54 Å", "Au": "4 Si at 2.52 Å and 2 Cu at 2.54 Å", "Si": "2 Si at 2.35 and 2.51 Å, 2 Cu at 2.40 Å and 2 Au at 2.52 Å"}, "shortest_distances_of_other_pairs_Å": {"Cu–Cu": 3.91, "Au–Au": 3.91}, "lowest_mixture_of_other_formulas": [{"formula": "Si", "share_of_atoms": 0.375}, {"formula": "Au4Si", "space_group": "I-42m", "share_of_atoms": 0.312, "formation_energy_eV_per_atom": -0.019, "structure_is_from": "OQMD"}, {"formula": "Cu4Si", "space_group": "P2_13", "share_of_atoms": 0.312, "formation_energy_eV_per_atom": -0.081, "structure_is_from": "our own calculations"}], "energy_above_that_mixture_meV_per_atom": 48}, "notes_on_the_results": {"notes": ["No lower state came from starting with parallel spins."]}, "run_times": {"relaxation_and_ground_state": ["The learned potential PET-MAD, first guess at the structure, which DFT may not use (4 atoms): 12 s on 4 vCPUs (AMD EPYC).", "Our DFT code, r²SCAN single point, 4 runs (4 atoms): from 6 s (120 k-points, spin-polarised) to 12 s (490 k-points, spin-polarised, light settings) on 4 vCPUs (AMD EPYC), summing to 35 s.", "Our DFT code, r²SCAN relaxation, 2 runs (4 atoms): 7 s (560 k-points, 7 steps) and 27 s (2,912 k-points, 6 steps) on 16 vCPUs (AMD EPYC).", "Our DFT code, r²SCAN single point with band energies (4 atoms, 630 k-points, bands at 852 k-points): 8 s on 16 vCPUs (AMD EPYC).", "Our DFT code, r²SCAN single point with density of states (4 atoms, 2,106 k-points): 9 s on 16 vCPUs (AMD EPYC).", "Our DFT code, r²SCAN+SOC single point with density of states (4 atoms, 2,106 k-points): 29 s on 16 vCPUs (AMD EPYC).", "Together these used 24 vCPU-minutes."]}}